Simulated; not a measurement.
{"what": "The passage of one P atom through monolayer 1H-MoS₂ with two S vacancies, one in each face and as close as they can be.", "series": ["Non-metal atoms through monolayer 1H-MoS₂ with two S vacancies, one in each face and as close as they can be (the atom changes)", "P atoms through openings in monolayer 1H-MoS₂ (the opening changes)", "P atoms through sheets with two chalcogen vacancies, one in each face and as close as they can be (the sheet changes)"], "method": "Plane-wave PAW DFT in VASP 6.6.1, with Gaussian smearing of 0.01 eV, and a correction of the energy for the cell's dipole. Structures, and every value that names no other method, are from r²SCAN+rVV10 on Γ alone, at its own lattice constant. Structures, paths and vibrations are on quicker settings (450 eV, coarser grids and softer datasets), and the values under energies are single points at 500 eV. At each minimum and top the next lower total moment was tried too. So was the next higher, if the free guest and the empty sheet have that much, if moments were opposed, or if the gap for turning a spin was under 1.2 eV. Where a low-lying state had two or more unpaired electrons on separate atoms, one start with those opposed was tried as well. The values of HSE06+D3(BJ), rev-vdW-DF2, RPBE+D3(0) are single points at those structures, from r²SCAN+rVV10's lowest spin state and any of another total within 0.4 eV, and not their own minima or saddles. D3 is added by the library dftd3, with no three-body term. Each value under energies includes the change that r²SCAN+rVV10 gave on a shifted 2×2 k-mesh. The periodic cell is neutral, with one guest, and the sheet free-standing, with no substrate or field. Spin is collinear, with no spin–orbit coupling. Energies are static, with no zero-point or thermal terms, except where they say so.", "search": "The learned potential PET-MAD-S 1.6 proposed the structures: it dropped the atom on up to ten spots of each face (or of one, where they're alike) and put it at 16 random places in the sheet, all within 2.4 Å of the defect's middle, and relaxed 5 ways through, of which 1 had its minima relaxed in DFT. The minima and tops given here were then relaxed in r²SCAN+rVV10, with every atom free and the cell fixed, by our own optimiser. A hop's images were roughly relaxed across it, each with a spring to its proposed place, and its saddle was then converged with no spring. A saddle's order was tested only in the guest's own vibrations. The atom was also dropped into the widest channel in r²SCAN+rVV10 itself, and straight over the potential's best landing if that lay within the sheet and no other drop had reached it. The path is the lowest over all those hops, which may be joined through copies by symmetry. Hops that looked far lower than the highest weren't climbed. No path was tried on which the atom stays behind in place of one of the sheet's, or carries one away, so a lower route may exist.", "lab_check": "This kind missed its only measured barrier: r²SCAN+rVV10 gives 4.2 eV for H through flat graphene, four times the 1.0 eV that one lab infers for it (Sun et al., arXiv:1912.09220), perhaps of another process. H's binding to graphene is within 3% of a value inferred from its lifetime on graphite, and Si's bond in graphene's vacancy within 4% of its imaged length. Six of seven observed sites or moments are right. The exception is H on h-BN, which is seen on B in a thin film, and here rests unbonded. Nothing is checked for the chalcogenides, or for a barrier at a defect.", "known_errors": "The search can miss a lower path or minimum. Two random cases that were searched again, harder and from another seed, gave the same within 1 meV, which is too few to say how often. The cell's size is still untested for atoms. The other functionals are at the main one's lattice constant, so part of their spread is strain. In graphene and h-BN, RPBE gains about 0.8 eV for each Å by which the sheet's bonds lengthen in all, which can be most of a low barrier, and rev-vdW-DF2 a third of that. ", "definitions": "A minimum counts if the guest has pulled none of the sheet's atoms from its place and lies within 3.2 Å of the defect's axis, or else only where no other was found. A landing is the lowest such one that an atom dropped from that side relaxed into, which can lie within the sheet, or any lower one on the paths at over 2.1 Å from the middle on that side, if the way from there has the same top. A barrier is the path's top over that landing, so it leaves out the energy to get away again afterwards. The binding energy is the free atom's and the empty sheet's, less that of the deepest minimum that counts, which needn't lie on the path. A height is over the sheet's middle plane, as that lies about the atom.", "empty_sheet": {"cell": "Mo27S52", "lattice_constant_A": 3.176, "faces_are_alike": true, "widest_straight_channel_radius_to_the_nuclei_A": 1.73, "cell_moment_muB": 0, "gap_between_the_cells_levels_at_Γ_eV": {"r²SCAN+rVV10": 1.19, "HSE06+D3(BJ)": 1.69}, "about": "It was relaxed from the lowest form that an earlier search, in our DFT code, had found from starts near the plain cut. One whose atoms have hopped to other sites could be lower.", "largest_move_as_the_opening_relaxed_A": 0.19}, "free_atom_moment_muB": {"r²SCAN+rVV10": 3.0, "HSE06+D3(BJ)": 3.0, "rev-vdW-DF2": 3.0, "RPBE+D3(0)": 3.0}, "outcome": "In r²SCAN+rVV10 the top lies 2.5 eV under the free atom, so the barrier and any rate are only those of moving between two bound sites, and not of getting free. In r²SCAN+rVV10 the opening holds the atom 3.8 eV more tightly than the perfect sheet's face does, so getting away costs more than passing.", "energies": {"barrier_from_above_eV": {"r²SCAN+rVV10": 2.1, "HSE06+D3(BJ)": 1.93, "rev-vdW-DF2": 2.14, "RPBE+D3(0)": 2.14}, "binding_energy_eV": {"r²SCAN+rVV10": 4.58, "HSE06+D3(BJ)": 5.23, "rev-vdW-DF2": 4.64, "RPBE+D3(0)": 4.31}, "top_over_the_free_atom_eV": {"r²SCAN+rVV10": -2.48, "HSE06+D3(BJ)": -3.3, "rev-vdW-DF2": -2.5, "RPBE+D3(0)": -2.17}, "deepest_minimum_over_an_adatom_on_the_perfect_sheet_eV": {"r²SCAN+rVV10": -3.79, "HSE06+D3(BJ)": -4.35, "rev-vdW-DF2": -3.69, "RPBE+D3(0)": -3.45}, "top_over_an_adatom_on_the_perfect_sheet_eV": {"r²SCAN+rVV10": -1.69, "HSE06+D3(BJ)": -2.42, "rev-vdW-DF2": -1.56, "RPBE+D3(0)": -1.31}}, "agreement": {"barrier_from_above": "The 4 functionals span 0.21 eV (10% of r²SCAN+rVV10's value), and agree on the sign.", "binding_energy": "The 4 functionals span 0.92 eV (20% of r²SCAN+rVV10's value), and agree on the sign.", "top_over_the_free_atom": "The 4 functionals span 1.13 eV (46% of r²SCAN+rVV10's value), and agree on the sign."}, "the_guest's_vibrations_per_cm": {"about": "Harmonic, and negative where imaginary. The sheet is held still, so the top's lowest, which is taken as the one along the path, can be real. Those under about 100, or 200 for H, are within the noise.", "at_the_landing_from_above": [350, 360, 363], "at_the_top": [-303, 476, 517]}, "what_zero_point_energy_would_add_to_the_barrier_eV": 0.0, "rates": {"about": "Passages a second of an atom at the upper landing, by harmonic transition-state theory with no tunnelling: the prefactor times exp(−barrier/kT). The prefactor has only the guest's own vibrations and zero-point energy, with the sheet held still and soft or imaginary modes taken as at least 50 cm⁻¹, so it's rough, by a factor of ten or more. It leaves out getting away on the far side, and the atom's leaving, pairing or etching the sheet by easier ways.", "at_25_C": {"log10_of_the_prefactor_per_s": 12.7, "log10_of_the_rate_per_s": {"r²SCAN+rVV10": -22.8, "HSE06+D3(BJ)": -19.9, "rev-vdW-DF2": -23.5, "RPBE+D3(0)": -23.5}, "spread_in_decades": 3.5}, "at_400_C": {"log10_of_the_prefactor_per_s": 12.7, "log10_of_the_rate_per_s": {"r²SCAN+rVV10": -3.0, "HSE06+D3(BJ)": -1.7, "rev-vdW-DF2": -3.3, "RPBE+D3(0)": -3.3}, "spread_in_decades": 1.6}}, "landing_from_above": {"height_A": 1.46, "nearest_neighbours_A": {"Mo": [2.34, 2.34, 2.34]}, "moment_in_the_guest's_paw_sphere_muB": 0.17, "guest_bader_charge_e": -0.49, "largest_move_of_a_sheet_atom_A": 0.23, "cell_moment_muB": {"r²SCAN+rVV10": 1.0, "HSE06+D3(BJ)": 1.0, "rev-vdW-DF2": 1.0, "RPBE+D3(0)": 1.0}, "gap_between_the_cells_levels_at_Γ_eV": {"r²SCAN+rVV10": 0.73, "HSE06+D3(BJ)": 1.24}}, "top_of_the_path": {"height_A": 0.0, "nearest_neighbours_A": {"Mo": [2.2, 2.2, 2.23]}, "moment_in_the_guest's_paw_sphere_muB": 0.05, "guest_bader_charge_e": -0.57, "largest_move_of_a_sheet_atom_A": 0.61, "sheet_bonds_opened": ["Mo–Mo from 2.84 to 3.78 Å", "Mo–Mo from 2.84 to 3.78 Å", "Mo–Mo from 2.84 to 3.92 Å"], "cell_moment_muB": {"r²SCAN+rVV10": 1.0, "HSE06+D3(BJ)": 3.0, "rev-vdW-DF2": 1.0, "RPBE+D3(0)": 1.0}, "gap_between_the_cells_levels_at_Γ_eV": {"r²SCAN+rVV10": 0.29, "HSE06+D3(BJ)": 0.57}, "energy_of_deforming_the_sheet_alone_eV": 3.47}, "path": {"about": "From above to below, in r²SCAN+rVV10 on the quicker settings and the coarser mesh. Energies count from the landing from above, and the images' include the smearing's entropy. Images are only roughly relaxed, on springs, and can lie a few per cent over a saddle. Of two humps in a hop that mirror each other only one was climbed.", "steps": [{"minimum_eV": 0.0, "height_A": 1.46, "nearest_neighbours_A": {"Mo": [2.34, 2.34, 2.34]}}, {"hop": "climbed", "top_eV": 2.08, "images_height_A": [1.46, 1.0, 0.52, -0.0, -0.52, -1.01, -1.46], "images_eV": [0.0, 0.5, 1.17, 2.08, 1.16, 0.5, 0.0], "images_cell_moment_muB": [1.0, 1.0, 1.0, 1.0, 1.0, 1.0, 1.0]}, {"minimum_eV": 0.0, "height_A": -1.46, "nearest_neighbours_A": {"Mo": [2.34, 2.34, 2.34]}}], "crosses_this_far_from_the_axis_A": 0.1}, "structures": {"about": "Cartesian positions in Å, from r²SCAN+rVV10, of the guest and then of 24 of the sheet's atoms about its way.", "cell": [[14.29, 8.25, 0.0], [-14.29, 8.25, 0.0], [0.0, 0.0, 17.0]], "empty": ["Mo 3.12 -1.80 0.00", "Mo 1.42 0.82 0.00", "S 3.05 0.02 1.56", "S 3.05 0.02 -1.56", "Mo 4.72 0.92 0.00", "Mo -1.42 0.82 0.00", "Mo -3.15 3.62 0.00", "S -1.54 2.63 1.56", "S -1.54 2.63 -1.56", "Mo 0.00 3.60 0.00", "S 1.54 2.63 1.56", "S 1.54 2.63 -1.56", "Mo 3.15 3.62 0.00", "Mo -1.56 -4.54 0.00", "Mo -3.12 -1.80 0.00", "S -1.51 -2.65 1.56", "S -1.51 -2.65 -1.56", "Mo 1.56 -4.54 0.00", "Mo 0.00 -1.64 0.00", "S 1.51 -2.65 1.56", "S 1.51 -2.65 -1.56", "Mo -4.72 0.92 0.00", "S -3.05 0.02 1.56", "S -3.05 0.02 -1.56"], "landing_from_above": ["P 0.00 0.00 1.50", "Mo 3.15 -1.82 0.04", "Mo 1.61 0.93 0.08", "S 3.20 0.03 1.61", "S 3.12 -0.01 -1.53", "Mo 4.76 0.92 0.00", "Mo -1.61 0.93 0.08", "Mo -3.18 3.67 -0.01", "S -1.62 2.76 1.61", "S -1.55 2.70 -1.53", "Mo 0.00 3.63 0.04", "S 1.62 2.76 1.61", "S 1.55 2.70 -1.53", "Mo 3.17 3.67 0.00", "Mo -1.59 -4.58 -0.01", "Mo -3.15 -1.82 0.04", "S -1.58 -2.78 1.60", "S -1.56 -2.69 -1.53", "Mo 1.59 -4.58 -0.01", "Mo 0.00 -1.86 0.08", "S 1.57 -2.78 1.61", "S 1.56 -2.70 -1.53", "Mo -4.76 0.92 -0.01", "S -3.20 0.03 1.60", "S -3.12 0.00 -1.53"], "top_of_the_path": ["P -0.09 -0.05 0.00", "Mo 3.15 -1.82 0.00", "Mo 1.84 1.06 0.00", "S 3.23 0.02 1.59", "S 3.23 0.02 -1.59", "Mo 4.83 0.90 0.00", "Mo -1.94 1.14 0.00", "Mo -3.20 3.77 0.00", "S -1.64 2.84 1.61", "S -1.64 2.84 -1.61", "Mo 0.00 3.64 0.00", "S 1.63 2.78 1.59", "S 1.63 2.79 -1.59", "Mo 3.19 3.73 0.00", "Mo -1.65 -4.64 0.00", "Mo -3.13 -1.81 0.00", "S -1.61 -2.83 1.61", "S -1.61 -2.83 -1.61", "Mo 1.67 -4.66 0.00", "Mo 0.01 -2.25 0.00", "S 1.64 -2.84 1.61", "S 1.64 -2.84 -1.61", "Mo -4.85 0.90 0.00", "S -3.26 0.02 1.61", "S -3.26 0.02 -1.61"]}, "run_times": ["r²SCAN+rVV10 relaxations of the perfect sheet's unit in VASP, at eight lattice constants (3 atoms): 1,317 s on 8 vCPUs (AMD EPYC).", "r²SCAN+rVV10 relaxation in VASP, with any trials of other spin states, 6 runs (79 to 80 atoms): 935 to 9,597 s each on 32 vCPUs (AMD EPYC, Intel Xeon).", "a search for resting places and paths, by the learned potential PET-MAD-S 1.6 (80 atoms): 948 s on 8 vCPUs (AMD EPYC).", "r²SCAN+rVV10 relaxation of one image across its path, in VASP, 5 runs (80 atoms): 2,577 to 6,233 s each on 16 vCPUs (AMD EPYC).", "r²SCAN+rVV10 search for a saddle in VASP, with the guest's vibrations and any trials of other spin states there (80 atoms): 4,060 s on 32 vCPUs (Intel Xeon).", "single points in VASP, with any trials of other spin states, by r²SCAN+rVV10, rev-vdW-DF2, RPBE+D3(0), 3 runs (79 to 80 atoms): 5,588 to 16,486 s each on 16 vCPUs (AMD EPYC, Intel Xeon).", "single points in VASP, with any trials of other spin states, by r²SCAN+rVV10, HSE06+D3(BJ), 3 runs (79 to 80 atoms): 3,960 to 10,986 s each on 32 vCPUs (AMD EPYC, Intel Xeon).", "single points in VASP, with any trials of other spin states, by r²SCAN+rVV10 (79 atoms): 15,079 s on 16 vCPUs (Intel Xeon).", "the guest's vibrations by finite differences, in r²SCAN+rVV10, in VASP (80 atoms): 4,094 s on 16 vCPUs (AMD EPYC).", "single points in VASP, with any trials of other spin states, by r²SCAN+rVV10, rev-vdW-DF2, RPBE+D3(0) (1 atoms): 584 s on 8 vCPUs (AMD EPYC).", "single points in VASP, with any trials of other spin states, by r²SCAN+rVV10, HSE06+D3(BJ) (1 atoms): 415 s on 8 vCPUs (AMD EPYC).", "single points in VASP, with any trials of other spin states, by r²SCAN+rVV10 (1 atoms): 112 s on 8 vCPUs (AMD EPYC)."]}